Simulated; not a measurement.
{"formula": "CsICl2", "space_group": "R-3m", "property": "lattice thermal conductivity", "of": {"temperature_K": 600}, "method": {"name": "the phonons' Boltzmann equation with three-phonon, four-phonon and isotope scattering, and wave-like tunnelling between branches, on forces from r²SCAN+rVV10", "program": "The DFT code, phono3py 4.13 and FourPhonon 1.3, with our own scripts for the force constants", "known_error": "In our tests near 300 K, some in PBEsol, crystals that were too anharmonic for this method or had imaginary modes came out at 0.3 to 4 times the measured value."}, "notes": ["Wavevectors q are in the reciprocal axes of the conventional cell.", "The values leave out spin–orbit coupling.", "The remaining notes are on the crystal's structure and ground state.", "The gap of a halide in r²SCAN+rVV10 is typically 25 to 35% too narrow, by our tests."], "caution": "Some of these results are doubtful; see the notes after them.", "values": {"conductivity_W_per_m_K": null}, "structure": {"cell": {"a": 6.219, "c": 12.279}, "sites": [["Cs", "3a", 0, 0, 0], ["I", "3b", 0, 0, 0.5], ["Cl", "6c", 0, 0, 0.2919]], "relaxed_in": "r²SCAN+rVV10", "starting_structure": "a measured one from the Crystallography Open Database"}, "ground_state": {"method": "r²SCAN+rVV10", "program": "dft", "energy_above_hull_meV_per_atom": 0, "magnetic_order": "none"}, "notes_on_the_results": {"notes": ["The conductivity isn't settled, since in displacements as large as thermal motion's at 600 K the cubic forces are 36.3% of the harmonic ones, and we trust force constants of the lattice at rest only up to 30%. The fitted force constants give no imaginary phonon.", "Its phonons' widths are on average 18.5% of their frequencies, counting none as over 100%, where we trust this perturbation theory only up to 8%. Without four-phonon scattering, whose calculated rates are unsure once they are so high, the mean width would be 9.7%. The solution itself came to 0.37 W/(m K), as a mean over directions. That and the figures below may be far off, and count as no values. In our tests, crystals that were too anharmonic mostly came out at 0.4 to 0.9 times their measured conductivities, but CuI at 4 times. The force constants were fitted to the forces in 108 randomly displaced supercells, with Born charges found by perturbation theory with r²SCAN.", "By direction, the solution came to 0.27 W/(m K) in the plane of a and b, and 0.57 along c.", "The heat capacity is 1.20 MJ/(m³ K). In displacements as large as classical thermal motion's, the cubic forces are 36% of the harmonic ones. The strongest bonds set that figure, which says little of a loosely held atom. Over all the modes, most of which carry little heat, the phonons' widths are on average 18.5% of their frequencies, and would be 9.7% without four-phonon scattering. Four-phonon collisions make 38% of the scattering of those that carry the heat.", "Half of the heat is carried by phonons below 35 cm⁻¹, and nine tenths below 240, in a spectrum that reaches 293 and whose widest gap runs from 137 to 215. Half is carried by free paths of over 2.4 nm, in modes that hold 2.7% of the heat capacity. Half is carried by phonons that are faster than 1.4 km/s, and half by those that live longer than 1.4 ps. These medians follow whichever modes still carry the heat, so more scattering can raise them. Those figures are of the mean over directions. In the worst one, half of the heat is carried by modes that hold 1.3% of the heat capacity, and the carriers' velocities have a median component that way of 1.1 km/s, and their lifetimes a median of 1.5 ps. In the best, those are 1.9%, 1.1 km/s and 1.2 ps.", "By frequency, in steps of 50 cm⁻¹ from zero, the shares of the heat are 70, 15, 0, 0, 8 and 6%. By branch, counted from the lowest at each wavevector, the first 6 carry 27, 20, 24, 5, 4 and 4%, and the other 6 together 16%.", "These are the 8 modes with the largest shares of the heat on this mesh of 3,549 wavevectors, each with its number of equivalent wavevectors, its frequency, speed and lifetime, and their joint share: branch 3 at q = (1/13, 0, 0), ×6, 13 cm⁻¹, 2.6 km/s, 9.2 ps, 2.5%; branch 1 at q = (1/13, 0, 0), ×6, 7 cm⁻¹, 1.5 km/s, 29 ps, 2.4%; branch 11 at q = (1/13, 1/13, 1/7), ×12, 240 cm⁻¹, 8.8 km/s, 0.61 ps, 2.1%; branch 3 at q = (1/13, 0, 1/7), ×6, 17 cm⁻¹, 2.7 km/s, 8.8 ps, 2.0%; branch 11 at q = (0, 1/13, 1/7), ×6, 260 cm⁻¹, 12 km/s, 0.60 ps, 1.8%; branch 3 at q = (0, 1/13, 1/7), ×6, 16 cm⁻¹, 2.6 km/s, 8.2 ps, 1.7%; branch 11 at q = (1/13, 0, 1/7), ×6, 260 cm⁻¹, 12 km/s, 0.46 ps, 1.4%; branch 3 at q = (1/13, 1/13, 1/7), ×12, 23 cm⁻¹, 2.5 km/s, 3.9 ps, 1.2%. The modes nearest Γ also stand for the longer waves that the mesh misses, so their shares, and those of the lowest frequencies, depend on the mesh. The four-phonon rates are sampled at random, so the lifetime and share of a mode that is scattered mostly that way can be far off.", "It would be 117% higher without four-phonon scattering, the same with one isotope of each element, and the same by relaxation times. The rise without four-phonon scattering is more than those collisions' share suggests, partly since it rests on modes with little other scattering, which are sampled coarsely. Tunnelling between modes gives 32% of it, or 0.12 W/(m K), which is left out of the shares of the heat above. Our own correction for the longest sound waves, which phono3py's mesh samples poorly, gives 4% of the conductivity. In grains of 100 nm, whose walls scatter every phonon, it is 0.35 W/(m K), or 95% as much. Of the heat in those grains, tunnelling aside, half is carried below 36 cm⁻¹ and nine tenths below 240, and the lowest three branches carry 70%. With the bulk crystal's tunnelling, the conductivity within such a grain is 0.26 W/(m K) along a, 0.26 along b and 0.55 along c. Tunnelling isn't calculated again for the mean values without four-phonon scattering, with one isotope of each element and in grains, but is held at 0.12 W/(m K).", "By the fitted force constants, the lowest optical mode at Γ is 55 cm⁻¹, moving the atoms mostly along c, with 60% of its kinetic energy on Cs, 26% on I and 14% on Cl; and the lowest mode of the waves that double the cell, at q = (0, 0, 3/2), is 37 cm⁻¹, moving the atoms mostly perpendicular to c, with 77% of its kinetic energy on Cs and 23% on Cl. Under 40 cm⁻¹ the fit can be off by tens of cm⁻¹, and can hide a weak instability.", "At 600 K its phonons are strongly damped. Heat then also shifts their frequencies, which is left out, and can change the value by a third or more.", "A separate calculation of its harmonic spectrum, by frozen waves, found no imaginary mode at its own wavevectors."]}, "run_times": {"this_property": ["Drawing of randomly displaced supercells: 1 s on 4 vCPUs (Intel Xeon).", "r²SCAN+rVV10 single point, 22 runs: from 9 s (32 atoms, 6 k-points) to 14 s (32 atoms, 2×2×2 k-mesh) on 16 vCPUs (AMD EPYC), summing to 4.1 min.", "r²SCAN+rVV10 single point, 90 runs: from 9 s (16 atoms, 2×2×2 k-mesh) to 25 s (24 atoms, 2×2×2 k-mesh) on 4 vCPUs (AMD EPYC), summing to 24 min.", "r²SCAN DFPT permittivity and Born charges with their ground state (4 atoms, 5×5×5 k-mesh, further k-points of its own for the field's response): 13 s on 4 vCPUs (AMD EPYC).", "phono3py and FourPhonon, phonon Boltzmann transport with three-phonon scattering and randomly sampled four-phonon processes, after a fit of force constants to given forces (4 atoms, 3,549 three-phonon q-points): 3.9 min on 16 vCPUs (AMD EPYC).", "Together these used 3.8 vCPU-hours."]}}